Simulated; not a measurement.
{"series": "Cl atoms in place of O in amorphous In–Ga–Zn oxides with Ga:Zn = 1:1", "what_changes": "In's share of the cations, and the rate of cooling where the members' names differ in it", "about": "These values are gathered from the members' own records, and the series may have further members that aren't given here. A pair of members is compared in the methods that have both. The methods disagree on it if two put it in opposite orders, each by more than any stated margin, and it's otherwise too close to tell if one is within that margin. Signs are counted likewise. A percentage is null where the mean size is within the margin. Agreement between methods doesn't show that they're right.", "quantities": [{"quantity": "the mean over sites of the barrier of the lowest hop found at charge +1 (Cl moves to another place), in eV", "methods_and_checks": ["Plane-wave PAW DFT in our DFT code, in periodic amorphous cells of about 72 metal atoms that a learned potential quenched and r²SCAN relaxed. r²SCAN found the structures, and the hybrids are single points there. DD-PBE0 has 1/ε∞ of exact exchange, and HISS is a double range-separated hybrid. Each site is an O that was chosen at random, apart from its cell's others. \"HSE06, relaxed\" is no single point, but has each structure converged again in HSE06. At each charge DFT relaxed starting structures about the site. Where a first round of those gave a form of the wanted sort, with an even number of electrons, a learned potential proposed more. The lowest form of that sort was taken, which needn't be the lowest in the cell. Where hops were searched, it then settled, step by step, into any lower minimum that it reaches with its charge kept, either over less than 0.2 eV or, if that minimum is no hop away, by a way no higher than its lowest hop. The film wasn't annealed about it. At +1 it's the ion Cl⁻ at the chosen O's site, or within 2.5 Å of it. At −1, r²SCAN searched for a form that traps two further electrons on metals, of which one lies within 4.2 Å of that site or of the ion. Where there is none, or the level (+1/−1) lies over the conduction edge, it's a shallow donor as far as this search shows, and any such trap is at most metastable. Its starts had the ion at or beside its site, so that form and level are for an ion that has had no time to diffuse away. Parting into a neutral vacancy and a distant ion is often lower, and is estimated apart, where both were calculated. That adds the vacancy's formation energy to that of the added ion that is its cell's lowest in r²SCAN, with no interaction or barrier. Charge 0 wasn't searched, since all three traps of one electron that we tested gave it to the band in a larger cell. A hop moves the defect by over 1.5 Å, or changes which anions are bonded to each other. It keeps its charge all the way, and in r²SCAN has a barrier back of at least 0.15 eV. Ways on which the charge leaves for a band weren't aimed at, and don't count. A move of under 2.5 Å counts only if the ion both loses a metal and gains one. Changing places with an O was hardly searched. A hop may only cross the void that it's in, and leaving that can take several times as much, so the lowest doesn't show how mobile it is. Its hops were aimed at places between the film's atoms. Most leave its own site vacant, though an O may move in. Those by way of a second vacancy, which may be far lower, weren't searched. A hop's barrier is r²SCAN's highest saddle over the start, with no zero-point energy or correction for images. Where it has several, those within 0.1 eV of that one were tested too, and some lower ones, as where its prefactor is large. Its rate adds the waiting time over any of them that lengthens the wait by a quarter or more in some method. An untested one may still be the slowest. A rate is along that one way, and counts no time in any minimum but the start. A hop's end may fall further. A single hop may be undone, so these aren't the activation energies of diffusion. A hop is a site's lowest of its sort in r²SCAN, even where the defect would sooner ionise. A site has no value where none of that sort was converged, and may have none where its search suggests a lower one, so those that have one needn't be typical. Nor has it one in a method in which the hop is shallow, with a filled level at its start or a counted saddle over the conduction edge or within 0.3 eV of it. Of a site's hops that end with the same sort of bonds among anions, only the lowest counts, and none does where a lower way was left unjoined. Two sites that lead to one form and hop count once. The methods share their sites, so they can agree on a difference that is only the sites' scatter. At 14 sites of seven such defects in two compositions, r²SCAN's search was repeated with about twice the starts and paths. Two, of F and Cl in an O's place, found lower starts and hadn't ended. Of the others' 14 lowest barriers, eight stayed within 0.05 eV, and six fell, by 3 to 23%, so a lower hop is often missed. Converged again in cells four times as large, in r²SCAN at the lower cutoff, 13 barriers moved by 0.06 eV (root mean square; 4% of their mean), and one of them by about 20%. Another, which moves 26 atoms, didn't converge there. At the same structures, 94 r²SCAN barriers, none of them O₂'s, differed in VASP by 0.05 eV (root mean square; 4% of their mean), and the oxide ion's by 9%. Against the RPA at the same structures, 131 barriers of F, Cl, N₂ and the oxide ion differed by 8% in r²SCAN, 4% in HSE06, 5% in DD-PBE0 and 14% in HISS (root mean squares, over their mean of 1.3 eV). These defects' prefactors weren't tested, and nor was the harmonic approximation. We know of no measured barrier or rate that is surely this defect's, so these values are unchecked."], "members": [{"member": "In:Ga:Zn = 0:1:1, cooled at 10 K/ps", "note": "Over 8 of 8 sites, with a standard error of about 0.20.", "r²SCAN": 1.54, "HSE06": 1.58, "DD-PBE0": 1.62, "HISS": 1.72, "HSE06, relaxed": 1.58}, {"member": "In:Ga:Zn = 1:1:1, cooled at 10 K/ps", "note": "Over 12 of 16 sites, with a standard error of about 0.23. Those that have it needn't be typical.", "r²SCAN": 1.93, "HSE06": 1.99, "DD-PBE0": 2.01, "HISS": 2.12, "HSE06, relaxed": 2.0}, {"member": "In:Ga:Zn = 2:1:1, cooled at 10 K/ps", "note": "Over 8 of 8 sites, with a standard error of about 0.25.", "r²SCAN": 1.76, "HSE06": 1.74, "DD-PBE0": 1.75, "HISS": 1.8, "HSE06, relaxed": 1.74}, {"member": "In:Ga:Zn = 3:1:1, cooled at 10 K/ps", "note": "Over 7 of 8 sites, with a standard error of about 0.33.", "r²SCAN": 1.8, "HSE06": 1.77, "DD-PBE0": 1.78, "HISS": 1.79, "HSE06, relaxed": 1.78}, {"member": "In:Ga:Zn = 4:1:1, cooled at 10 K/ps", "note": "Over 4 of 7 sites, with a standard error of about 0.34. Those that have it needn't be typical.", "r²SCAN": 0.93, "HSE06": 0.93, "DD-PBE0": 0.93, "HISS": 0.98, "HSE06, relaxed": 0.93}, {"member": "In:Ga:Zn = 10:1:1, cooled at 30 K/ps", "note": "Over 6 of 7 sites, with a standard error of about 0.32.", "r²SCAN": 1.69, "HSE06": 1.62, "DD-PBE0": 1.62, "HISS": 1.58}], "agreement": {"margin": 0.48, "all methods": {"on_each_member's_sign": {"agree": 6, "disagree": 0}, "on_each_pair's_order": {"agree": 5, "disagree": 0, "too_close_to_tell": 10}}, "HSE06 against r²SCAN": {"on_each_member's_sign": {"agree": 6, "disagree": 0}, "on_each_pair's_order": {"agree": 5, "disagree": 0, "too_close_to_tell": 10}, "mean_difference": -0.00333, "mean_absolute_difference_as_percent_of_the_mean_size": 2.3, "mean_absolute_difference_in_changes_between_members_as_percent_of_their_mean_size": null}, "DD-PBE0 against r²SCAN": {"on_each_member's_sign": {"agree": 6, "disagree": 0}, "on_each_pair's_order": {"agree": 5, "disagree": 0, "too_close_to_tell": 10}, "mean_difference": 0.01, "mean_absolute_difference_as_percent_of_the_mean_size": 2.7, "mean_absolute_difference_in_changes_between_members_as_percent_of_their_mean_size": null}, "HISS against r²SCAN": {"on_each_member's_sign": {"agree": 6, "disagree": 0}, "on_each_pair's_order": {"agree": 5, "disagree": 0, "too_close_to_tell": 10}, "mean_difference": 0.0567, "mean_absolute_difference_as_percent_of_the_mean_size": 6.0, "mean_absolute_difference_in_changes_between_members_as_percent_of_their_mean_size": null}, "HSE06, relaxed against r²SCAN": {"on_each_member's_sign": {"agree": 5, "disagree": 0}, "on_each_pair's_order": {"agree": 4, "disagree": 0, "too_close_to_tell": 6}, "mean_difference": 0.014, "mean_absolute_difference_as_percent_of_the_mean_size": 1.9, "mean_absolute_difference_in_changes_between_members_as_percent_of_their_mean_size": null}}}, {"quantity": "the mean over sites of log10 of the rate per second of the lowest hop found at charge +1 (Cl moves to another place), at 400 °C", "methods_and_checks": ["Plane-wave PAW DFT in our DFT code, in periodic amorphous cells of about 72 metal atoms that a learned potential quenched and r²SCAN relaxed. r²SCAN found the structures, and the hybrids are single points there. DD-PBE0 has 1/ε∞ of exact exchange, and HISS is a double range-separated hybrid. Each site is an O that was chosen at random, apart from its cell's others. \"HSE06, relaxed\" is no single point, but has each structure converged again in HSE06. At each charge DFT relaxed starting structures about the site. Where a first round of those gave a form of the wanted sort, with an even number of electrons, a learned potential proposed more. The lowest form of that sort was taken, which needn't be the lowest in the cell. Where hops were searched, it then settled, step by step, into any lower minimum that it reaches with its charge kept, either over less than 0.2 eV or, if that minimum is no hop away, by a way no higher than its lowest hop. The film wasn't annealed about it. At +1 it's the ion Cl⁻ at the chosen O's site, or within 2.5 Å of it. At −1, r²SCAN searched for a form that traps two further electrons on metals, of which one lies within 4.2 Å of that site or of the ion. Where there is none, or the level (+1/−1) lies over the conduction edge, it's a shallow donor as far as this search shows, and any such trap is at most metastable. Its starts had the ion at or beside its site, so that form and level are for an ion that has had no time to diffuse away. Parting into a neutral vacancy and a distant ion is often lower, and is estimated apart, where both were calculated. That adds the vacancy's formation energy to that of the added ion that is its cell's lowest in r²SCAN, with no interaction or barrier. Charge 0 wasn't searched, since all three traps of one electron that we tested gave it to the band in a larger cell. A hop moves the defect by over 1.5 Å, or changes which anions are bonded to each other. It keeps its charge all the way, and in r²SCAN has a barrier back of at least 0.15 eV. Ways on which the charge leaves for a band weren't aimed at, and don't count. A move of under 2.5 Å counts only if the ion both loses a metal and gains one. Changing places with an O was hardly searched. A hop may only cross the void that it's in, and leaving that can take several times as much, so the lowest doesn't show how mobile it is. Its hops were aimed at places between the film's atoms. Most leave its own site vacant, though an O may move in. Those by way of a second vacancy, which may be far lower, weren't searched. A hop's barrier is r²SCAN's highest saddle over the start, with no zero-point energy or correction for images. Where it has several, those within 0.1 eV of that one were tested too, and some lower ones, as where its prefactor is large. Its rate adds the waiting time over any of them that lengthens the wait by a quarter or more in some method. An untested one may still be the slowest. A rate is along that one way, and counts no time in any minimum but the start. A hop's end may fall further. A single hop may be undone, so these aren't the activation energies of diffusion. A hop is a site's lowest of its sort in r²SCAN, even where the defect would sooner ionise. A site has no value where none of that sort was converged, and may have none where its search suggests a lower one, so those that have one needn't be typical. Nor has it one in a method in which the hop is shallow, with a filled level at its start or a counted saddle over the conduction edge or within 0.3 eV of it. Of a site's hops that end with the same sort of bonds among anions, only the lowest counts, and none does where a lower way was left unjoined. Rates are from harmonic transition-state theory with quantum modes and no thermal expansion, times Skodje and Truhlar's tunnelling factor for a parabolic barrier. A prefactor is one saddle's rate divided by exp(−barrier/kT), so it includes the zero-point energy, which the barrier leaves out. Every method's rate has r²SCAN's prefactor, in which any other mode within 15 cm⁻¹ of zero counts as 15. Two sites that lead to one form and hop count once. The methods share their sites, so they can agree on a difference that is only the sites' scatter. At 14 sites of seven such defects in two compositions, r²SCAN's search was repeated with about twice the starts and paths. Two, of F and Cl in an O's place, found lower starts and hadn't ended. Of the others' 14 lowest barriers, eight stayed within 0.05 eV, and six fell, by 3 to 23%, so a lower hop is often missed. Converged again in cells four times as large, in r²SCAN at the lower cutoff, 13 barriers moved by 0.06 eV (root mean square; 4% of their mean), and one of them by about 20%. Another, which moves 26 atoms, didn't converge there. At the same structures, 94 r²SCAN barriers, none of them O₂'s, differed in VASP by 0.05 eV (root mean square; 4% of their mean), and the oxide ion's by 9%. Against the RPA at the same structures, 131 barriers of F, Cl, N₂ and the oxide ion differed by 8% in r²SCAN, 4% in HSE06, 5% in DD-PBE0 and 14% in HISS (root mean squares, over their mean of 1.3 eV). These defects' prefactors weren't tested, and nor was the harmonic approximation. We know of no measured barrier or rate that is surely this defect's, so these values are unchecked."], "members": [{"member": "In:Ga:Zn = 0:1:1, cooled at 10 K/ps", "note": "Over 8 of 8 sites, with a standard error of about 1.53.", "r²SCAN": 1.7, "HSE06": 1.4, "DD-PBE0": 1.2, "HISS": 0.4, "HSE06, relaxed": 1.5}, {"member": "In:Ga:Zn = 1:1:1, cooled at 10 K/ps", "note": "Over 11 of 16 sites, with a standard error of about 1.59. Those that have it needn't be typical.", "r²SCAN": -0.4, "HSE06": -0.8, "DD-PBE0": -1.0, "HISS": -1.8, "HSE06, relaxed": -0.8}, {"member": "In:Ga:Zn = 2:1:1, cooled at 10 K/ps", "note": "Over 8 of 8 sites, with a standard error of about 1.70.", "r²SCAN": -0.4, "HSE06": -0.2, "DD-PBE0": -0.3, "HISS": -0.7, "HSE06, relaxed": -0.2}, {"member": "In:Ga:Zn = 3:1:1, cooled at 10 K/ps", "note": "Over 7 of 8 sites, with a standard error of about 2.52.", "r²SCAN": -0.6, "HSE06": -0.3, "DD-PBE0": -0.3, "HISS": -0.4, "HSE06, relaxed": -0.3}, {"member": "In:Ga:Zn = 4:1:1, cooled at 10 K/ps", "note": "Over 4 of 7 sites, with a standard error of about 2.22. Those that have it needn't be typical.", "r²SCAN": 6.1, "HSE06": 6.1, "DD-PBE0": 6.1, "HISS": 5.7, "HSE06, relaxed": 6.1}, {"member": "In:Ga:Zn = 10:1:1, cooled at 30 K/ps", "note": "Over 6 of 7 sites, with a standard error of about 2.57.", "r²SCAN": 0.5, "HSE06": 1.0, "DD-PBE0": 1.0, "HISS": 1.3}], "agreement": {"margin": 3.64, "all methods": {"on_each_member's_sign": {"agree": 1, "disagree": 0, "too_close_to_tell": 5}, "on_each_pair's_order": {"agree": 5, "disagree": 0, "too_close_to_tell": 10}}, "HSE06 against r²SCAN": {"on_each_member's_sign": {"agree": 1, "disagree": 0, "too_close_to_tell": 5}, "on_each_pair's_order": {"agree": 5, "disagree": 0, "too_close_to_tell": 10}, "mean_difference": 0.05, "mean_absolute_difference_as_percent_of_the_mean_size": null, "mean_absolute_difference_in_changes_between_members_as_percent_of_their_mean_size": null}, "DD-PBE0 against r²SCAN": {"on_each_member's_sign": {"agree": 1, "disagree": 0, "too_close_to_tell": 5}, "on_each_pair's_order": {"agree": 5, "disagree": 0, "too_close_to_tell": 10}, "mean_difference": -0.0333, "mean_absolute_difference_as_percent_of_the_mean_size": null, "mean_absolute_difference_in_changes_between_members_as_percent_of_their_mean_size": null}, "HISS against r²SCAN": {"on_each_member's_sign": {"agree": 1, "disagree": 0, "too_close_to_tell": 5}, "on_each_pair's_order": {"agree": 5, "disagree": 0, "too_close_to_tell": 10}, "mean_difference": -0.4, "mean_absolute_difference_as_percent_of_the_mean_size": null, "mean_absolute_difference_in_changes_between_members_as_percent_of_their_mean_size": null}, "HSE06, relaxed against r²SCAN": {"on_each_member's_sign": {"agree": 1, "disagree": 0, "too_close_to_tell": 4}, "on_each_pair's_order": {"agree": 4, "disagree": 0, "too_close_to_tell": 6}, "mean_difference": -0.02, "mean_absolute_difference_as_percent_of_the_mean_size": null, "mean_absolute_difference_in_changes_between_members_as_percent_of_their_mean_size": null}}}, {"quantity": "the mean over sites of the level (+1/−1) from the conduction edge, in eV", "methods_and_checks": ["Plane-wave PAW DFT in our DFT code, in periodic amorphous cells of about 72 metal atoms that a learned potential quenched and r²SCAN relaxed. r²SCAN found the structures, and the hybrids are single points there. DD-PBE0 has 1/ε∞ of exact exchange, and HISS is a double range-separated hybrid. Each site is an O that was chosen at random, apart from its cell's others. \"HSE06, relaxed\" is no single point, but has each structure converged again in HSE06. At each charge DFT relaxed starting structures about the site. Where a first round of those gave a form of the wanted sort, with an even number of electrons, a learned potential proposed more. The lowest form of that sort was taken, which needn't be the lowest in the cell. Where hops were searched, it then settled, step by step, into any lower minimum that it reaches with its charge kept, either over less than 0.2 eV or, if that minimum is no hop away, by a way no higher than its lowest hop. The film wasn't annealed about it. At +1 it's the ion Cl⁻ at the chosen O's site, or within 2.5 Å of it. At −1, r²SCAN searched for a form that traps two further electrons on metals, of which one lies within 4.2 Å of that site or of the ion. Where there is none, or the level (+1/−1) lies over the conduction edge, it's a shallow donor as far as this search shows, and any such trap is at most metastable. Its starts had the ion at or beside its site, so that form and level are for an ion that has had no time to diffuse away. Parting into a neutral vacancy and a distant ion is often lower, and is estimated apart, where both were calculated. That adds the vacancy's formation energy to that of the added ion that is its cell's lowest in r²SCAN, with no interaction or barrier. Charge 0 wasn't searched, since all three traps of one electron that we tested gave it to the band in a larger cell. A formation energy has the Fermi level at the same method's conduction edge, counts Cl from ½Cl₂ and O from ½O₂ at rest, and has Kumagai and Oba's correction for a charge's images. A level (q/q′) is the Fermi level at which those charges' lowest forms tie. Unless they say otherwise, levels are counted from the same method's conduction edge in the perfect cell, with its atoms at rest, so a positive one is in the band. The valence edge is that cell's highest filled level, and a level under it means that the holes would rather be in the band. Two charges' forms may lie at different places, and what is calculated from both then includes the energy of that move. A site that has no such form, as one that traps nothing, has no value. Two sites that lead to one form count once. The methods share their sites, so they can agree on a difference that is only the sites' scatter. At 30 sites of ten such defects in three compositions, r²SCAN's search was repeated with up to twice the starts and other random shakes. Of their 55 forms, 51 kept their energy within 0.05 eV. The other four differed by 0.3 to 0.5 eV (20 to 35% of r²SCAN's mean gap), two each way, so a search can miss a lower form. The two that fell were among the five traps beside F or Cl, so the level (+1/−1) may well be too high, there by 0.15 eV. In cells four times as large, relaxed again in r²SCAN at the lower cutoff and with no new search, 55 formation energies moved by 0.13 eV, and 39 levels by 0.12 (root mean squares; both about 9% of that gap). Those of charged added O, of two holes and of two trapped electrons moved by up to 0.5. At the same structures, 16 r²SCAN levels differed in VASP by 0.04 eV, and 47 formation energies by 0.08 (root mean squares; 3 and 6% of that gap). At 15 sites this defect's formation energy at +1 was higher there, by 0.13 eV (9%) on average, for a reason that we haven't traced. From each method's conduction edge, 27 two-electron levels of added O, and of N, F or Cl in an O's place, lay on average 0.60 eV higher in r²SCAN than in the RPA with G₀W₀'s edge, and 0.42 higher in HSE06 (20 and 14% of G₀W₀'s gap). DD-PBE0's and HISS's differed from the RPA's by 2 and 4% of it (root mean squares). No energy or level of this defect in an amorphous film was compared with a measurement, so those and their trends with composition are unchecked. In crystals, the enthalpies of making ZnCl₂, GaCl₃ and InCl₃ from their metals' oxides and Cl₂, with O₂ given off, were compared with measured ones, at 298 K and with r²SCAN's harmonic modes. HSE06's were 0.06 eV off for each Cl (a root mean square; 25% of these small enthalpies), within our bar of 0.2 eV, r²SCAN's 28%, DD-PBE0's 24% and HISS's 9%. HSE06's changes between metals were off by 12% of the measured changes, within our bar of 50%. None has dispersion, which would lower these open crystals, so errors may cancel there. HSE06's gap of amorphous InGaZnO₄ is 21% under measured ones, and DD-PBE0's and HISS's are 8 to 9% over."], "members": [{"member": "In:Ga:Zn = 0:1:1, cooled at 10 K/ps", "note": "Over 8 of 8 sites, with a standard error of about 0.07. At 2 of the 8 the trap is shallow in r²SCAN, and a larger cell may not hold it. Hops were searched at 8 sites, which lets a form settle lower.", "r²SCAN": 0.39, "HSE06": 0.12, "DD-PBE0": -0.39, "HISS": -0.21, "HSE06, relaxed": 0.1}, {"member": "In:Ga:Zn = 1:1:1, cooled at 10 K/ps", "note": "Over 13 of 16 sites, with a standard error of about 0.12. At 7 of the 13 the trap is shallow in r²SCAN, and a larger cell may not hold it. Hops were searched at 16 sites, which lets a form settle lower.", "r²SCAN": 0.92, "HSE06": 0.75, "DD-PBE0": 0.37, "HISS": 0.5, "HSE06, relaxed": 0.71}, {"member": "In:Ga:Zn = 2:1:1, cooled at 10 K/ps", "note": "Over 8 of 8 sites, with a standard error of about 0.13. At 6 of the 8 the trap is shallow in r²SCAN, and a larger cell may not hold it. Hops were searched at 7 sites, which lets a form settle lower.", "r²SCAN": 0.82, "HSE06": 0.65, "DD-PBE0": 0.29, "HISS": 0.38}, {"member": "In:Ga:Zn = 3:1:1, cooled at 10 K/ps", "note": "Over 5 of 8 sites, with a standard error of about 0.17. It leaves out the 3 at which r²SCAN found no trap. At 4 of the 5 the trap is shallow in r²SCAN, and a larger cell may not hold it. Hops were searched at 8 sites, which lets a form settle lower.", "r²SCAN": 1.24, "HSE06": 1.13, "DD-PBE0": 0.81, "HISS": 0.95, "HSE06, relaxed": 1.09}, {"member": "In:Ga:Zn = 10:1:1, cooled at 30 K/ps", "note": "Over 4 of 7 sites, with a standard error of about 0.14. It leaves out the 3 at which r²SCAN found no trap. At 3 of the 4 the trap is shallow in r²SCAN, and a larger cell may not hold it. Hops were searched at 7 sites, which lets a form settle lower.", "r²SCAN": 0.93, "HSE06": 0.8, "DD-PBE0": 0.49, "HISS": 0.5, "HSE06, relaxed": 0.75}], "agreement": {"margin": 0.24, "all methods": {"on_each_member's_sign": {"agree": 4, "disagree": 1}, "on_each_pair's_order": {"agree": 7, "disagree": 0, "too_close_to_tell": 3}}, "HSE06 against r²SCAN": {"on_each_member's_sign": {"agree": 4, "disagree": 0, "too_close_to_tell": 1}, "on_each_pair's_order": {"agree": 7, "disagree": 0, "too_close_to_tell": 3}, "mean_difference": -0.17, "mean_absolute_difference_as_percent_of_the_mean_size": 19.8, "mean_absolute_difference_in_changes_between_members_as_percent_of_their_mean_size": 19.9}, "DD-PBE0 against r²SCAN": {"on_each_member's_sign": {"agree": 4, "disagree": 1}, "on_each_pair's_order": {"agree": 7, "disagree": 0, "too_close_to_tell": 3}, "mean_difference": -0.546, "mean_absolute_difference_as_percent_of_the_mean_size": 63.5, "mean_absolute_difference_in_changes_between_members_as_percent_of_their_mean_size": 44.8}, "HISS against r²SCAN": {"on_each_member's_sign": {"agree": 4, "disagree": 0, "too_close_to_tell": 1}, "on_each_pair's_order": {"agree": 7, "disagree": 0, "too_close_to_tell": 3}, "mean_difference": -0.436, "mean_absolute_difference_as_percent_of_the_mean_size": 50.7, "mean_absolute_difference_in_changes_between_members_as_percent_of_their_mean_size": 35.4}, "HSE06, relaxed against r²SCAN": {"on_each_member's_sign": {"agree": 3, "disagree": 0, "too_close_to_tell": 1}, "on_each_pair's_order": {"agree": 5, "disagree": 0, "too_close_to_tell": 1}, "mean_difference": -0.208, "mean_absolute_difference_as_percent_of_the_mean_size": 23.9, "mean_absolute_difference_in_changes_between_members_as_percent_of_their_mean_size": 17.6}}}, {"quantity": "the mean over sites of the formation energy at charge +1, in eV", "methods_and_checks": ["Plane-wave PAW DFT in our DFT code, in periodic amorphous cells of about 72 metal atoms that a learned potential quenched and r²SCAN relaxed. r²SCAN found the structures, and the hybrids are single points there. DD-PBE0 has 1/ε∞ of exact exchange, and HISS is a double range-separated hybrid. Each site is an O that was chosen at random, apart from its cell's others. \"HSE06, relaxed\" is no single point, but has each structure converged again in HSE06. At each charge DFT relaxed starting structures about the site. Where a first round of those gave a form of the wanted sort, with an even number of electrons, a learned potential proposed more. The lowest form of that sort was taken, which needn't be the lowest in the cell. Where hops were searched, it then settled, step by step, into any lower minimum that it reaches with its charge kept, either over less than 0.2 eV or, if that minimum is no hop away, by a way no higher than its lowest hop. The film wasn't annealed about it. At +1 it's the ion Cl⁻ at the chosen O's site, or within 2.5 Å of it. At −1, r²SCAN searched for a form that traps two further electrons on metals, of which one lies within 4.2 Å of that site or of the ion. Where there is none, or the level (+1/−1) lies over the conduction edge, it's a shallow donor as far as this search shows, and any such trap is at most metastable. Its starts had the ion at or beside its site, so that form and level are for an ion that has had no time to diffuse away. Parting into a neutral vacancy and a distant ion is often lower, and is estimated apart, where both were calculated. That adds the vacancy's formation energy to that of the added ion that is its cell's lowest in r²SCAN, with no interaction or barrier. Charge 0 wasn't searched, since all three traps of one electron that we tested gave it to the band in a larger cell. A formation energy has the Fermi level at the same method's conduction edge, counts Cl from ½Cl₂ and O from ½O₂ at rest, and has Kumagai and Oba's correction for a charge's images. A level (q/q′) is the Fermi level at which those charges' lowest forms tie. Unless they say otherwise, levels are counted from the same method's conduction edge in the perfect cell, with its atoms at rest, so a positive one is in the band. The valence edge is that cell's highest filled level, and a level under it means that the holes would rather be in the band. Two charges' forms may lie at different places, and what is calculated from both then includes the energy of that move. A site that has no such form, as one that traps nothing, has no value. Two sites that lead to one form count once. The methods share their sites, so they can agree on a difference that is only the sites' scatter. At 30 sites of ten such defects in three compositions, r²SCAN's search was repeated with up to twice the starts and other random shakes. Of their 55 forms, 51 kept their energy within 0.05 eV. The other four differed by 0.3 to 0.5 eV (20 to 35% of r²SCAN's mean gap), two each way, so a search can miss a lower form. The two that fell were among the five traps beside F or Cl, so the level (+1/−1) may well be too high, there by 0.15 eV. In cells four times as large, relaxed again in r²SCAN at the lower cutoff and with no new search, 55 formation energies moved by 0.13 eV, and 39 levels by 0.12 (root mean squares; both about 9% of that gap). Those of charged added O, of two holes and of two trapped electrons moved by up to 0.5. At the same structures, 16 r²SCAN levels differed in VASP by 0.04 eV, and 47 formation energies by 0.08 (root mean squares; 3 and 6% of that gap). At 15 sites this defect's formation energy at +1 was higher there, by 0.13 eV (9%) on average, for a reason that we haven't traced. From each method's conduction edge, 27 two-electron levels of added O, and of N, F or Cl in an O's place, lay on average 0.60 eV higher in r²SCAN than in the RPA with G₀W₀'s edge, and 0.42 higher in HSE06 (20 and 14% of G₀W₀'s gap). DD-PBE0's and HISS's differed from the RPA's by 2 and 4% of it (root mean squares). No energy or level of this defect in an amorphous film was compared with a measurement, so those and their trends with composition are unchecked. In crystals, the enthalpies of making ZnCl₂, GaCl₃ and InCl₃ from their metals' oxides and Cl₂, with O₂ given off, were compared with measured ones, at 298 K and with r²SCAN's harmonic modes. HSE06's were 0.06 eV off for each Cl (a root mean square; 25% of these small enthalpies), within our bar of 0.2 eV, r²SCAN's 28%, DD-PBE0's 24% and HISS's 9%. HSE06's changes between metals were off by 12% of the measured changes, within our bar of 50%. None has dispersion, which would lower these open crystals, so errors may cancel there. HSE06's gap of amorphous InGaZnO₄ is 21% under measured ones, and DD-PBE0's and HISS's are 8 to 9% over."], "members": [{"member": "In:Ga:Zn = 0:1:1, cooled at 10 K/ps", "note": "Over 8 of 8 sites, with a standard error of about 0.12. Hops were searched at 8 sites, which lets a form settle lower.", "r²SCAN": 1.87, "HSE06": 2.33, "DD-PBE0": 2.84, "HISS": 2.82, "HSE06, relaxed": 2.34}, {"member": "In:Ga:Zn = 1:1:1, cooled at 10 K/ps", "note": "Over 15 of 16 sites, with a standard error of about 0.16. Hops were searched at 16 sites, which lets a form settle lower.", "r²SCAN": 1.41, "HSE06": 1.71, "DD-PBE0": 2.08, "HISS": 2.09, "HSE06, relaxed": 1.74}, {"member": "In:Ga:Zn = 2:1:1, cooled at 10 K/ps", "note": "Over 7 of 8 sites, with a standard error of about 0.20. Hops were searched at 7 sites, which lets a form settle lower.", "r²SCAN": 1.71, "HSE06": 1.96, "DD-PBE0": 2.31, "HISS": 2.36, "HSE06, relaxed": 2.0}, {"member": "In:Ga:Zn = 3:1:1, cooled at 10 K/ps", "note": "Over 8 of 8 sites, with a standard error of about 0.25. At 3 of the 8 sites r²SCAN found no trap for further electrons at the defect. Hops were searched at 8 sites, which lets a form settle lower.", "r²SCAN": 1.06, "HSE06": 1.27, "DD-PBE0": 1.6, "HISS": 1.65, "HSE06, relaxed": 1.31}, {"member": "In:Ga:Zn = 4:1:1, cooled at 10 K/ps", "note": "Over 7 of 7 sites, with a standard error of about 0.18. At 4 of the 7 sites r²SCAN found no trap for further electrons at the defect. Hops were searched at 7 sites, which lets a form settle lower.", "r²SCAN": 1.38, "HSE06": 1.61, "DD-PBE0": 1.93, "HISS": 1.99, "HSE06, relaxed": 1.66}, {"member": "In:Ga:Zn = 10:1:1, cooled at 30 K/ps", "note": "Over 7 of 7 sites, with a standard error of about 0.28. At 3 of the 7 sites r²SCAN found no trap for further electrons at the defect. Hops were searched at 7 sites, which lets a form settle lower.", "r²SCAN": 1.08, "HSE06": 1.28, "DD-PBE0": 1.58, "HISS": 1.67, "HSE06, relaxed": 1.33}], "agreement": {"margin": 0.4, "all methods": {"on_each_member's_sign": {"agree": 6, "disagree": 0}, "on_each_pair's_order": {"agree": 6, "disagree": 0, "too_close_to_tell": 9}}, "HSE06 against r²SCAN": {"on_each_member's_sign": {"agree": 6, "disagree": 0}, "on_each_pair's_order": {"agree": 6, "disagree": 0, "too_close_to_tell": 9}, "mean_difference": 0.275, "mean_absolute_difference_as_percent_of_the_mean_size": 19.4, "mean_absolute_difference_in_changes_between_members_as_percent_of_their_mean_size": null}, "DD-PBE0 against r²SCAN": {"on_each_member's_sign": {"agree": 6, "disagree": 0}, "on_each_pair's_order": {"agree": 6, "disagree": 0, "too_close_to_tell": 9}, "mean_difference": 0.638, "mean_absolute_difference_as_percent_of_the_mean_size": 45.0, "mean_absolute_difference_in_changes_between_members_as_percent_of_their_mean_size": null}, "HISS against r²SCAN": {"on_each_member's_sign": {"agree": 6, "disagree": 0}, "on_each_pair's_order": {"agree": 6, "disagree": 0, "too_close_to_tell": 9}, "mean_difference": 0.678, "mean_absolute_difference_as_percent_of_the_mean_size": 47.8, "mean_absolute_difference_in_changes_between_members_as_percent_of_their_mean_size": null}, "HSE06, relaxed against r²SCAN": {"on_each_member's_sign": {"agree": 6, "disagree": 0}, "on_each_pair's_order": {"agree": 6, "disagree": 0, "too_close_to_tell": 9}, "mean_difference": 0.312, "mean_absolute_difference_as_percent_of_the_mean_size": 22.0, "mean_absolute_difference_in_changes_between_members_as_percent_of_their_mean_size": null}}}, {"quantity": "the mean over sites of the formation energy at charge −1, in eV", "methods_and_checks": ["Plane-wave PAW DFT in our DFT code, in periodic amorphous cells of about 72 metal atoms that a learned potential quenched and r²SCAN relaxed. r²SCAN found the structures, and the hybrids are single points there. DD-PBE0 has 1/ε∞ of exact exchange, and HISS is a double range-separated hybrid. Each site is an O that was chosen at random, apart from its cell's others. \"HSE06, relaxed\" is no single point, but has each structure converged again in HSE06. At each charge DFT relaxed starting structures about the site. Where a first round of those gave a form of the wanted sort, with an even number of electrons, a learned potential proposed more. The lowest form of that sort was taken, which needn't be the lowest in the cell. Where hops were searched, it then settled, step by step, into any lower minimum that it reaches with its charge kept, either over less than 0.2 eV or, if that minimum is no hop away, by a way no higher than its lowest hop. The film wasn't annealed about it. At +1 it's the ion Cl⁻ at the chosen O's site, or within 2.5 Å of it. At −1, r²SCAN searched for a form that traps two further electrons on metals, of which one lies within 4.2 Å of that site or of the ion. Where there is none, or the level (+1/−1) lies over the conduction edge, it's a shallow donor as far as this search shows, and any such trap is at most metastable. Its starts had the ion at or beside its site, so that form and level are for an ion that has had no time to diffuse away. Parting into a neutral vacancy and a distant ion is often lower, and is estimated apart, where both were calculated. That adds the vacancy's formation energy to that of the added ion that is its cell's lowest in r²SCAN, with no interaction or barrier. Charge 0 wasn't searched, since all three traps of one electron that we tested gave it to the band in a larger cell. A formation energy has the Fermi level at the same method's conduction edge, counts Cl from ½Cl₂ and O from ½O₂ at rest, and has Kumagai and Oba's correction for a charge's images. A level (q/q′) is the Fermi level at which those charges' lowest forms tie. Unless they say otherwise, levels are counted from the same method's conduction edge in the perfect cell, with its atoms at rest, so a positive one is in the band. The valence edge is that cell's highest filled level, and a level under it means that the holes would rather be in the band. Two charges' forms may lie at different places, and what is calculated from both then includes the energy of that move. A site that has no such form, as one that traps nothing, has no value. Two sites that lead to one form count once. The methods share their sites, so they can agree on a difference that is only the sites' scatter. At 30 sites of ten such defects in three compositions, r²SCAN's search was repeated with up to twice the starts and other random shakes. Of their 55 forms, 51 kept their energy within 0.05 eV. The other four differed by 0.3 to 0.5 eV (20 to 35% of r²SCAN's mean gap), two each way, so a search can miss a lower form. The two that fell were among the five traps beside F or Cl, so the level (+1/−1) may well be too high, there by 0.15 eV. In cells four times as large, relaxed again in r²SCAN at the lower cutoff and with no new search, 55 formation energies moved by 0.13 eV, and 39 levels by 0.12 (root mean squares; both about 9% of that gap). Those of charged added O, of two holes and of two trapped electrons moved by up to 0.5. At the same structures, 16 r²SCAN levels differed in VASP by 0.04 eV, and 47 formation energies by 0.08 (root mean squares; 3 and 6% of that gap). At 15 sites this defect's formation energy at +1 was higher there, by 0.13 eV (9%) on average, for a reason that we haven't traced. From each method's conduction edge, 27 two-electron levels of added O, and of N, F or Cl in an O's place, lay on average 0.60 eV higher in r²SCAN than in the RPA with G₀W₀'s edge, and 0.42 higher in HSE06 (20 and 14% of G₀W₀'s gap). DD-PBE0's and HISS's differed from the RPA's by 2 and 4% of it (root mean squares). No energy or level of this defect in an amorphous film was compared with a measurement, so those and their trends with composition are unchecked. In crystals, the enthalpies of making ZnCl₂, GaCl₃ and InCl₃ from their metals' oxides and Cl₂, with O₂ given off, were compared with measured ones, at 298 K and with r²SCAN's harmonic modes. HSE06's were 0.06 eV off for each Cl (a root mean square; 25% of these small enthalpies), within our bar of 0.2 eV, r²SCAN's 28%, DD-PBE0's 24% and HISS's 9%. HSE06's changes between metals were off by 12% of the measured changes, within our bar of 50%. None has dispersion, which would lower these open crystals, so errors may cancel there. HSE06's gap of amorphous InGaZnO₄ is 21% under measured ones, and DD-PBE0's and HISS's are 8 to 9% over."], "members": [{"member": "In:Ga:Zn = 0:1:1, cooled at 10 K/ps", "note": "Over 8 of 8 sites, with a standard error of about 0.15. At 2 of the 8 the trap is shallow in r²SCAN, and a larger cell may not hold it. Hops were searched at 8 sites, which lets a form settle lower.", "r²SCAN": 2.65, "HSE06": 2.57, "DD-PBE0": 2.07, "HISS": 2.41, "HSE06, relaxed": 2.54}, {"member": "In:Ga:Zn = 1:1:1, cooled at 10 K/ps", "note": "Over 14 of 16 sites, with a standard error of about 0.17. At 8 of the 14 the trap is shallow in r²SCAN, and a larger cell may not hold it. Hops were searched at 16 sites, which lets a form settle lower.", "r²SCAN": 3.23, "HSE06": 3.18, "DD-PBE0": 2.79, "HISS": 3.05, "HSE06, relaxed": 3.13}, {"member": "In:Ga:Zn = 2:1:1, cooled at 10 K/ps", "note": "Over 7 of 8 sites, with a standard error of about 0.23. At 5 of the 7 the trap is shallow in r²SCAN, and a larger cell may not hold it. Hops were searched at 7 sites, which lets a form settle lower.", "r²SCAN": 3.04, "HSE06": 2.95, "DD-PBE0": 2.58, "HISS": 2.81, "HSE06, relaxed": 2.89}, {"member": "In:Ga:Zn = 3:1:1, cooled at 10 K/ps", "note": "Over 5 of 8 sites, with a standard error of about 0.38. Those that have it needn't be typical. At 3 of the 8 sites r²SCAN found no trap for further electrons at the defect. At 4 of the 5 the trap is shallow in r²SCAN, and a larger cell may not hold it. Hops were searched at 8 sites, which lets a form settle lower.", "r²SCAN": 3.34, "HSE06": 3.3, "DD-PBE0": 2.97, "HISS": 3.22, "HSE06, relaxed": 3.25}, {"member": "In:Ga:Zn = 10:1:1, cooled at 30 K/ps", "note": "Over 4 of 7 sites, with a standard error of about 0.07. Those that have it needn't be typical. At 3 of the 7 sites r²SCAN found no trap for further electrons at the defect. At 3 of the 4 the trap is shallow in r²SCAN, and a larger cell may not hold it. Hops were searched at 7 sites, which lets a form settle lower.", "r²SCAN": 2.76, "HSE06": 2.75, "DD-PBE0": 2.45, "HISS": 2.61, "HSE06, relaxed": 2.71}], "agreement": {"margin": 0.54, "all methods": {"on_each_member's_sign": {"agree": 5, "disagree": 0}, "on_each_pair's_order": {"agree": 2, "disagree": 0, "too_close_to_tell": 8}}, "HSE06 against r²SCAN": {"on_each_member's_sign": {"agree": 5, "disagree": 0}, "on_each_pair's_order": {"agree": 3, "disagree": 0, "too_close_to_tell": 7}, "mean_difference": -0.054, "mean_absolute_difference_as_percent_of_the_mean_size": 1.8, "mean_absolute_difference_in_changes_between_members_as_percent_of_their_mean_size": null}, "DD-PBE0 against r²SCAN": {"on_each_member's_sign": {"agree": 5, "disagree": 0}, "on_each_pair's_order": {"agree": 2, "disagree": 0, "too_close_to_tell": 8}, "mean_difference": -0.432, "mean_absolute_difference_as_percent_of_the_mean_size": 14.4, "mean_absolute_difference_in_changes_between_members_as_percent_of_their_mean_size": null}, "HISS against r²SCAN": {"on_each_member's_sign": {"agree": 5, "disagree": 0}, "on_each_pair's_order": {"agree": 3, "disagree": 0, "too_close_to_tell": 7}, "mean_difference": -0.184, "mean_absolute_difference_as_percent_of_the_mean_size": 6.1, "mean_absolute_difference_in_changes_between_members_as_percent_of_their_mean_size": null}, "HSE06, relaxed against r²SCAN": {"on_each_member's_sign": {"agree": 5, "disagree": 0}, "on_each_pair's_order": {"agree": 2, "disagree": 0, "too_close_to_tell": 8}, "mean_difference": -0.1, "mean_absolute_difference_as_percent_of_the_mean_size": 3.3, "mean_absolute_difference_in_changes_between_members_as_percent_of_their_mean_size": null}}}, {"quantity": "the mean over sites of the Fermi level at which the ion at charge +1 would take two electrons and part into a neutral vacancy and a distant ion, from the conduction edge, in eV", "methods_and_checks": ["Plane-wave PAW DFT in our DFT code, in periodic amorphous cells of about 72 metal atoms that a learned potential quenched and r²SCAN relaxed. r²SCAN found the structures, and the hybrids are single points there. DD-PBE0 has 1/ε∞ of exact exchange, and HISS is a double range-separated hybrid. Each site is an O that was chosen at random, apart from its cell's others. \"HSE06, relaxed\" is no single point, but has each structure converged again in HSE06. At each charge DFT relaxed starting structures about the site. Where a first round of those gave a form of the wanted sort, with an even number of electrons, a learned potential proposed more. The lowest form of that sort was taken, which needn't be the lowest in the cell. Where hops were searched, it then settled, step by step, into any lower minimum that it reaches with its charge kept, either over less than 0.2 eV or, if that minimum is no hop away, by a way no higher than its lowest hop. The film wasn't annealed about it. At +1 it's the ion Cl⁻ at the chosen O's site, or within 2.5 Å of it. At −1, r²SCAN searched for a form that traps two further electrons on metals, of which one lies within 4.2 Å of that site or of the ion. Where there is none, or the level (+1/−1) lies over the conduction edge, it's a shallow donor as far as this search shows, and any such trap is at most metastable. Its starts had the ion at or beside its site, so that form and level are for an ion that has had no time to diffuse away. Parting into a neutral vacancy and a distant ion is often lower, and is estimated apart, where both were calculated. That adds the vacancy's formation energy to that of the added ion that is its cell's lowest in r²SCAN, with no interaction or barrier. Charge 0 wasn't searched, since all three traps of one electron that we tested gave it to the band in a larger cell. A formation energy has the Fermi level at the same method's conduction edge, counts Cl from ½Cl₂ and O from ½O₂ at rest, and has Kumagai and Oba's correction for a charge's images. A level (q/q′) is the Fermi level at which those charges' lowest forms tie. Unless they say otherwise, levels are counted from the same method's conduction edge in the perfect cell, with its atoms at rest, so a positive one is in the band. The valence edge is that cell's highest filled level, and a level under it means that the holes would rather be in the band. Two charges' forms may lie at different places, and what is calculated from both then includes the energy of that move. A site that has no such form, as one that traps nothing, has no value. Two sites that lead to one form count once. The methods share their sites, so they can agree on a difference that is only the sites' scatter. At 30 sites of ten such defects in three compositions, r²SCAN's search was repeated with up to twice the starts and other random shakes. Of their 55 forms, 51 kept their energy within 0.05 eV. The other four differed by 0.3 to 0.5 eV (20 to 35% of r²SCAN's mean gap), two each way, so a search can miss a lower form. The two that fell were among the five traps beside F or Cl, so the level (+1/−1) may well be too high, there by 0.15 eV. In cells four times as large, relaxed again in r²SCAN at the lower cutoff and with no new search, 55 formation energies moved by 0.13 eV, and 39 levels by 0.12 (root mean squares; both about 9% of that gap). Those of charged added O, of two holes and of two trapped electrons moved by up to 0.5. At the same structures, 16 r²SCAN levels differed in VASP by 0.04 eV, and 47 formation energies by 0.08 (root mean squares; 3 and 6% of that gap). At 15 sites this defect's formation energy at +1 was higher there, by 0.13 eV (9%) on average, for a reason that we haven't traced. From each method's conduction edge, 27 two-electron levels of added O, and of N, F or Cl in an O's place, lay on average 0.60 eV higher in r²SCAN than in the RPA with G₀W₀'s edge, and 0.42 higher in HSE06 (20 and 14% of G₀W₀'s gap). DD-PBE0's and HISS's differed from the RPA's by 2 and 4% of it (root mean squares). No energy or level of this defect in an amorphous film was compared with a measurement, so those and their trends with composition are unchecked. In crystals, the enthalpies of making ZnCl₂, GaCl₃ and InCl₃ from their metals' oxides and Cl₂, with O₂ given off, were compared with measured ones, at 298 K and with r²SCAN's harmonic modes. HSE06's were 0.06 eV off for each Cl (a root mean square; 25% of these small enthalpies), within our bar of 0.2 eV, r²SCAN's 28%, DD-PBE0's 24% and HISS's 9%. HSE06's changes between metals were off by 12% of the measured changes, within our bar of 50%. None has dispersion, which would lower these open crystals, so errors may cancel there. HSE06's gap of amorphous InGaZnO₄ is 21% under measured ones, and DD-PBE0's and HISS's are 8 to 9% over."], "members": [{"member": "In:Ga:Zn = 0:1:1, cooled at 10 K/ps", "note": "Over 8 of 8 sites, with a standard error of about 0.14. Hops were searched at 8 sites, which lets a form settle lower.", "r²SCAN": 0.33, "HSE06": 0.07, "DD-PBE0": -0.44, "HISS": -0.24, "HSE06, relaxed": 0.05}, {"member": "In:Ga:Zn = 1:1:1, cooled at 10 K/ps", "note": "Over 15 of 16 sites, with a standard error of about 0.10. At 1 of the 15 the vacancy is shallow in r²SCAN. Hops were searched at 16 sites, which lets a form settle lower.", "r²SCAN": 0.6, "HSE06": 0.44, "DD-PBE0": 0.05, "HISS": 0.2, "HSE06, relaxed": 0.41}, {"member": "In:Ga:Zn = 2:1:1, cooled at 10 K/ps", "note": "Over 6 of 8 sites, with a standard error of about 0.11. Those that have it needn't be typical. Hops were searched at 7 sites, which lets a form settle lower.", "r²SCAN": 0.51, "HSE06": 0.36, "DD-PBE0": 0.01, "HISS": 0.11, "HSE06, relaxed": 0.33}, {"member": "In:Ga:Zn = 3:1:1, cooled at 10 K/ps", "note": "Over 8 of 8 sites, with a standard error of about 0.12. At 2 of the 8 the vacancy is shallow in r²SCAN. Hops were searched at 8 sites, which lets a form settle lower.", "r²SCAN": 0.95, "HSE06": 0.79, "DD-PBE0": 0.46, "HISS": 0.51, "HSE06, relaxed": 0.74}, {"member": "In:Ga:Zn = 10:1:1, cooled at 30 K/ps", "note": "Over 4 of 7 sites, with a standard error of about 0.30. Those that have it needn't be typical. At 1 of the 4 the vacancy is shallow in r²SCAN. Hops were searched at 7 sites, which lets a form settle lower.", "r²SCAN": 0.63, "HSE06": 0.54, "DD-PBE0": 0.24, "HISS": 0.28, "HSE06, relaxed": 0.5}], "agreement": {"margin": 0.42, "all methods": {"on_each_member's_sign": {"agree": 1, "disagree": 0, "too_close_to_tell": 4}, "on_each_pair's_order": {"agree": 1, "disagree": 0, "too_close_to_tell": 9}}, "HSE06 against r²SCAN": {"on_each_member's_sign": {"agree": 3, "disagree": 0, "too_close_to_tell": 2}, "on_each_pair's_order": {"agree": 2, "disagree": 0, "too_close_to_tell": 8}, "mean_difference": -0.164, "mean_absolute_difference_as_percent_of_the_mean_size": 27.2, "mean_absolute_difference_in_changes_between_members_as_percent_of_their_mean_size": null}, "DD-PBE0 against r²SCAN": {"on_each_member's_sign": {"agree": 1, "disagree": 0, "too_close_to_tell": 4}, "on_each_pair's_order": {"agree": 2, "disagree": 0, "too_close_to_tell": 8}, "mean_difference": -0.54, "mean_absolute_difference_as_percent_of_the_mean_size": 89.4, "mean_absolute_difference_in_changes_between_members_as_percent_of_their_mean_size": null}, "HISS against r²SCAN": {"on_each_member's_sign": {"agree": 1, "disagree": 0, "too_close_to_tell": 4}, "on_each_pair's_order": {"agree": 1, "disagree": 0, "too_close_to_tell": 9}, "mean_difference": -0.432, "mean_absolute_difference_as_percent_of_the_mean_size": 71.5, "mean_absolute_difference_in_changes_between_members_as_percent_of_their_mean_size": null}, "HSE06, relaxed against r²SCAN": {"on_each_member's_sign": {"agree": 2, "disagree": 0, "too_close_to_tell": 3}, "on_each_pair's_order": {"agree": 1, "disagree": 0, "too_close_to_tell": 9}, "mean_difference": -0.198, "mean_absolute_difference_as_percent_of_the_mean_size": 32.8, "mean_absolute_difference_in_changes_between_members_as_percent_of_their_mean_size": null}}}, {"quantity": "the mean over sites of the energy of filling the same site's vacancy from ½Cl₂, from charge 0 to +1, with electrons at the conduction edge, in eV", "methods_and_checks": ["Plane-wave PAW DFT in our DFT code, in periodic amorphous cells of about 72 metal atoms that a learned potential quenched and r²SCAN relaxed. r²SCAN found the structures, and the hybrids are single points there. DD-PBE0 has 1/ε∞ of exact exchange, and HISS is a double range-separated hybrid. Each site is an O that was chosen at random, apart from its cell's others. \"HSE06, relaxed\" is no single point, but has each structure converged again in HSE06. At each charge DFT relaxed starting structures about the site. Where a first round of those gave a form of the wanted sort, with an even number of electrons, a learned potential proposed more. The lowest form of that sort was taken, which needn't be the lowest in the cell. Where hops were searched, it then settled, step by step, into any lower minimum that it reaches with its charge kept, either over less than 0.2 eV or, if that minimum is no hop away, by a way no higher than its lowest hop. The film wasn't annealed about it. At +1 it's the ion Cl⁻ at the chosen O's site, or within 2.5 Å of it. At −1, r²SCAN searched for a form that traps two further electrons on metals, of which one lies within 4.2 Å of that site or of the ion. Where there is none, or the level (+1/−1) lies over the conduction edge, it's a shallow donor as far as this search shows, and any such trap is at most metastable. Its starts had the ion at or beside its site, so that form and level are for an ion that has had no time to diffuse away. Parting into a neutral vacancy and a distant ion is often lower, and is estimated apart, where both were calculated. That adds the vacancy's formation energy to that of the added ion that is its cell's lowest in r²SCAN, with no interaction or barrier. Charge 0 wasn't searched, since all three traps of one electron that we tested gave it to the band in a larger cell. A formation energy has the Fermi level at the same method's conduction edge, counts Cl from ½Cl₂ and O from ½O₂ at rest, and has Kumagai and Oba's correction for a charge's images. A level (q/q′) is the Fermi level at which those charges' lowest forms tie. Unless they say otherwise, levels are counted from the same method's conduction edge in the perfect cell, with its atoms at rest, so a positive one is in the band. The valence edge is that cell's highest filled level, and a level under it means that the holes would rather be in the band. Two charges' forms may lie at different places, and what is calculated from both then includes the energy of that move. A site that has no such form, as one that traps nothing, has no value. Two sites that lead to one form count once. The methods share their sites, so they can agree on a difference that is only the sites' scatter. At 30 sites of ten such defects in three compositions, r²SCAN's search was repeated with up to twice the starts and other random shakes. Of their 55 forms, 51 kept their energy within 0.05 eV. The other four differed by 0.3 to 0.5 eV (20 to 35% of r²SCAN's mean gap), two each way, so a search can miss a lower form. The two that fell were among the five traps beside F or Cl, so the level (+1/−1) may well be too high, there by 0.15 eV. In cells four times as large, relaxed again in r²SCAN at the lower cutoff and with no new search, 55 formation energies moved by 0.13 eV, and 39 levels by 0.12 (root mean squares; both about 9% of that gap). Those of charged added O, of two holes and of two trapped electrons moved by up to 0.5. At the same structures, 16 r²SCAN levels differed in VASP by 0.04 eV, and 47 formation energies by 0.08 (root mean squares; 3 and 6% of that gap). At 15 sites this defect's formation energy at +1 was higher there, by 0.13 eV (9%) on average, for a reason that we haven't traced. From each method's conduction edge, 27 two-electron levels of added O, and of N, F or Cl in an O's place, lay on average 0.60 eV higher in r²SCAN than in the RPA with G₀W₀'s edge, and 0.42 higher in HSE06 (20 and 14% of G₀W₀'s gap). DD-PBE0's and HISS's differed from the RPA's by 2 and 4% of it (root mean squares). No energy or level of this defect in an amorphous film was compared with a measurement, so those and their trends with composition are unchecked. In crystals, the enthalpies of making ZnCl₂, GaCl₃ and InCl₃ from their metals' oxides and Cl₂, with O₂ given off, were compared with measured ones, at 298 K and with r²SCAN's harmonic modes. HSE06's were 0.06 eV off for each Cl (a root mean square; 25% of these small enthalpies), within our bar of 0.2 eV, r²SCAN's 28%, DD-PBE0's 24% and HISS's 9%. HSE06's changes between metals were off by 12% of the measured changes, within our bar of 50%. None has dispersion, which would lower these open crystals, so errors may cancel there. HSE06's gap of amorphous InGaZnO₄ is 21% under measured ones, and DD-PBE0's and HISS's are 8 to 9% over."], "members": [{"member": "In:Ga:Zn = 0:1:1, cooled at 10 K/ps", "note": "Over 8 of 8 sites, with a standard error of about 0.16. Hops were searched at 8 sites, which lets a form settle lower.", "r²SCAN": -2.08, "HSE06": -1.49, "DD-PBE0": -1.09, "HISS": -1.41, "HSE06, relaxed": -1.47}, {"member": "In:Ga:Zn = 1:1:1, cooled at 10 K/ps", "note": "Over 14 of 16 sites, with a standard error of about 0.15. Hops were searched at 16 sites, which lets a form settle lower.", "r²SCAN": -2.37, "HSE06": -1.89, "DD-PBE0": -1.58, "HISS": -1.94, "HSE06, relaxed": -1.86}, {"member": "In:Ga:Zn = 2:1:1, cooled at 10 K/ps", "note": "Over 6 of 8 sites, with a standard error of about 0.22. Those that have it needn't be typical. Hops were searched at 7 sites, which lets a form settle lower.", "r²SCAN": -2.07, "HSE06": -1.63, "DD-PBE0": -1.32, "HISS": -1.66, "HSE06, relaxed": -1.6}, {"member": "In:Ga:Zn = 3:1:1, cooled at 10 K/ps", "note": "Over 8 of 8 sites, with a standard error of about 0.20. Hops were searched at 8 sites, which lets a form settle lower.", "r²SCAN": -2.54, "HSE06": -2.08, "DD-PBE0": -1.79, "HISS": -2.11, "HSE06, relaxed": -2.03}, {"member": "In:Ga:Zn = 10:1:1, cooled at 30 K/ps", "note": "Over 4 of 7 sites, with a standard error of about 0.48. Those that have it needn't be typical. Hops were searched at 7 sites, which lets a form settle lower.", "r²SCAN": -2.29, "HSE06": -1.92, "DD-PBE0": -1.64, "HISS": -2.02, "HSE06, relaxed": -1.88}], "agreement": {"margin": 0.68, "all methods": {"on_each_member's_sign": {"agree": 5, "disagree": 0}, "on_each_pair's_order": {"agree": 0, "disagree": 0, "too_close_to_tell": 10}}, "HSE06 against r²SCAN": {"on_each_member's_sign": {"agree": 5, "disagree": 0}, "on_each_pair's_order": {"agree": 0, "disagree": 0, "too_close_to_tell": 10}, "mean_difference": 0.468, "mean_absolute_difference_as_percent_of_the_mean_size": 20.6, "mean_absolute_difference_in_changes_between_members_as_percent_of_their_mean_size": null}, "DD-PBE0 against r²SCAN": {"on_each_member's_sign": {"agree": 5, "disagree": 0}, "on_each_pair's_order": {"agree": 0, "disagree": 0, "too_close_to_tell": 10}, "mean_difference": 0.786, "mean_absolute_difference_as_percent_of_the_mean_size": 34.6, "mean_absolute_difference_in_changes_between_members_as_percent_of_their_mean_size": null}, "HISS against r²SCAN": {"on_each_member's_sign": {"agree": 5, "disagree": 0}, "on_each_pair's_order": {"agree": 0, "disagree": 0, "too_close_to_tell": 10}, "mean_difference": 0.442, "mean_absolute_difference_as_percent_of_the_mean_size": 19.5, "mean_absolute_difference_in_changes_between_members_as_percent_of_their_mean_size": null}, "HSE06, relaxed against r²SCAN": {"on_each_member's_sign": {"agree": 5, "disagree": 0}, "on_each_pair's_order": {"agree": 0, "disagree": 0, "too_close_to_tell": 10}, "mean_difference": 0.502, "mean_absolute_difference_as_percent_of_the_mean_size": 22.1, "mean_absolute_difference_in_changes_between_members_as_percent_of_their_mean_size": null}}}, {"quantity": "the mean over sites of the energy of filling the same site's vacancy from ½Cl₂, from charge +2 to +1, with electrons at the conduction edge, in eV", "methods_and_checks": ["Plane-wave PAW DFT in our DFT code, in periodic amorphous cells of about 72 metal atoms that a learned potential quenched and r²SCAN relaxed. r²SCAN found the structures, and the hybrids are single points there. DD-PBE0 has 1/ε∞ of exact exchange, and HISS is a double range-separated hybrid. Each site is an O that was chosen at random, apart from its cell's others. \"HSE06, relaxed\" is no single point, but has each structure converged again in HSE06. At each charge DFT relaxed starting structures about the site. Where a first round of those gave a form of the wanted sort, with an even number of electrons, a learned potential proposed more. The lowest form of that sort was taken, which needn't be the lowest in the cell. Where hops were searched, it then settled, step by step, into any lower minimum that it reaches with its charge kept, either over less than 0.2 eV or, if that minimum is no hop away, by a way no higher than its lowest hop. The film wasn't annealed about it. At +1 it's the ion Cl⁻ at the chosen O's site, or within 2.5 Å of it. At −1, r²SCAN searched for a form that traps two further electrons on metals, of which one lies within 4.2 Å of that site or of the ion. Where there is none, or the level (+1/−1) lies over the conduction edge, it's a shallow donor as far as this search shows, and any such trap is at most metastable. Its starts had the ion at or beside its site, so that form and level are for an ion that has had no time to diffuse away. Parting into a neutral vacancy and a distant ion is often lower, and is estimated apart, where both were calculated. That adds the vacancy's formation energy to that of the added ion that is its cell's lowest in r²SCAN, with no interaction or barrier. Charge 0 wasn't searched, since all three traps of one electron that we tested gave it to the band in a larger cell. A formation energy has the Fermi level at the same method's conduction edge, counts Cl from ½Cl₂ and O from ½O₂ at rest, and has Kumagai and Oba's correction for a charge's images. A level (q/q′) is the Fermi level at which those charges' lowest forms tie. Unless they say otherwise, levels are counted from the same method's conduction edge in the perfect cell, with its atoms at rest, so a positive one is in the band. The valence edge is that cell's highest filled level, and a level under it means that the holes would rather be in the band. Two charges' forms may lie at different places, and what is calculated from both then includes the energy of that move. A site that has no such form, as one that traps nothing, has no value. Two sites that lead to one form count once. The methods share their sites, so they can agree on a difference that is only the sites' scatter. At 30 sites of ten such defects in three compositions, r²SCAN's search was repeated with up to twice the starts and other random shakes. Of their 55 forms, 51 kept their energy within 0.05 eV. The other four differed by 0.3 to 0.5 eV (20 to 35% of r²SCAN's mean gap), two each way, so a search can miss a lower form. The two that fell were among the five traps beside F or Cl, so the level (+1/−1) may well be too high, there by 0.15 eV. In cells four times as large, relaxed again in r²SCAN at the lower cutoff and with no new search, 55 formation energies moved by 0.13 eV, and 39 levels by 0.12 (root mean squares; both about 9% of that gap). Those of charged added O, of two holes and of two trapped electrons moved by up to 0.5. At the same structures, 16 r²SCAN levels differed in VASP by 0.04 eV, and 47 formation energies by 0.08 (root mean squares; 3 and 6% of that gap). At 15 sites this defect's formation energy at +1 was higher there, by 0.13 eV (9%) on average, for a reason that we haven't traced. From each method's conduction edge, 27 two-electron levels of added O, and of N, F or Cl in an O's place, lay on average 0.60 eV higher in r²SCAN than in the RPA with G₀W₀'s edge, and 0.42 higher in HSE06 (20 and 14% of G₀W₀'s gap). DD-PBE0's and HISS's differed from the RPA's by 2 and 4% of it (root mean squares). No energy or level of this defect in an amorphous film was compared with a measurement, so those and their trends with composition are unchecked. In crystals, the enthalpies of making ZnCl₂, GaCl₃ and InCl₃ from their metals' oxides and Cl₂, with O₂ given off, were compared with measured ones, at 298 K and with r²SCAN's harmonic modes. HSE06's were 0.06 eV off for each Cl (a root mean square; 25% of these small enthalpies), within our bar of 0.2 eV, r²SCAN's 28%, DD-PBE0's 24% and HISS's 9%. HSE06's changes between metals were off by 12% of the measured changes, within our bar of 50%. None has dispersion, which would lower these open crystals, so errors may cancel there. HSE06's gap of amorphous InGaZnO₄ is 21% under measured ones, and DD-PBE0's and HISS's are 8 to 9% over."], "members": [{"member": "In:Ga:Zn = 0:1:1, cooled at 10 K/ps", "note": "Over 8 of 8 sites, with a standard error of about 0.19. Hops were searched at 8 sites, which lets a form settle lower.", "r²SCAN": -2.83, "HSE06": -2.78, "DD-PBE0": -3.38, "HISS": -3.32, "HSE06, relaxed": -2.79}, {"member": "In:Ga:Zn = 1:1:1, cooled at 10 K/ps", "note": "Over 14 of 16 sites, with a standard error of about 0.16. Hops were searched at 16 sites, which lets a form settle lower.", "r²SCAN": -2.04, "HSE06": -1.96, "DD-PBE0": -2.43, "HISS": -2.64, "HSE06, relaxed": -1.99}, {"member": "In:Ga:Zn = 2:1:1, cooled at 10 K/ps", "note": "Over 6 of 8 sites, with a standard error of about 0.28. Those that have it needn't be typical. Hops were searched at 7 sites, which lets a form settle lower.", "r²SCAN": -1.75, "HSE06": -1.75, "DD-PBE0": -2.18, "HISS": -2.52, "HSE06, relaxed": -1.78}, {"member": "In:Ga:Zn = 3:1:1, cooled at 10 K/ps", "note": "Over 7 of 8 sites, with a standard error of about 0.25. Hops were searched at 8 sites, which lets a form settle lower.", "r²SCAN": -1.83, "HSE06": -1.7, "DD-PBE0": -2.08, "HISS": -2.32, "HSE06, relaxed": -1.73}, {"member": "In:Ga:Zn = 4:1:1, cooled at 10 K/ps", "note": "Over 5 of 7 sites, with a standard error of about 0.28. Those that have it needn't be typical. Hops were searched at 7 sites, which lets a form settle lower.", "r²SCAN": -1.18, "HSE06": -1.05, "DD-PBE0": -1.42, "HISS": -1.73, "HSE06, relaxed": -1.1}, {"member": "In:Ga:Zn = 10:1:1, cooled at 30 K/ps", "note": "Over 5 of 7 sites, with a standard error of about 0.14. Those that have it needn't be typical. Hops were searched at 7 sites, which lets a form settle lower.", "r²SCAN": -1.58, "HSE06": -1.52, "DD-PBE0": -1.84, "HISS": -2.25, "HSE06, relaxed": -1.55}], "agreement": {"margin": 0.4, "all methods": {"on_each_member's_sign": {"agree": 6, "disagree": 0}, "on_each_pair's_order": {"agree": 8, "disagree": 0, "too_close_to_tell": 7}}, "HSE06 against r²SCAN": {"on_each_member's_sign": {"agree": 6, "disagree": 0}, "on_each_pair's_order": {"agree": 9, "disagree": 0, "too_close_to_tell": 6}, "mean_difference": 0.075, "mean_absolute_difference_as_percent_of_the_mean_size": 4.0, "mean_absolute_difference_in_changes_between_members_as_percent_of_their_mean_size": 9.4}, "DD-PBE0 against r²SCAN": {"on_each_member's_sign": {"agree": 6, "disagree": 0}, "on_each_pair's_order": {"agree": 9, "disagree": 0, "too_close_to_tell": 6}, "mean_difference": -0.353, "mean_absolute_difference_as_percent_of_the_mean_size": 18.9, "mean_absolute_difference_in_changes_between_members_as_percent_of_their_mean_size": 22.9}, "HISS against r²SCAN": {"on_each_member's_sign": {"agree": 6, "disagree": 0}, "on_each_pair's_order": {"agree": 8, "disagree": 0, "too_close_to_tell": 7}, "mean_difference": -0.595, "mean_absolute_difference_as_percent_of_the_mean_size": 31.8, "mean_absolute_difference_in_changes_between_members_as_percent_of_their_mean_size": 20.5}, "HSE06, relaxed against r²SCAN": {"on_each_member's_sign": {"agree": 6, "disagree": 0}, "on_each_pair's_order": {"agree": 9, "disagree": 0, "too_close_to_tell": 6}, "mean_difference": 0.045, "mean_absolute_difference_as_percent_of_the_mean_size": 2.9, "mean_absolute_difference_in_changes_between_members_as_percent_of_their_mean_size": 8.3}}}]}